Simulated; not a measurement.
{"molecule": "TeEt2", "what": "The cross section and rate for the ionisation of diethyltellurium by electrons, with its polarisability, in the gas", "formula": "C4H10Te", "ligands": {"Et": "ethyl"}, "about": "Each species is calculated as one molecule in vacuum, in its lowest form found. Molecules are chosen to fill series, and some have never been made.", "series": ["The ions of MEt2, in the gas", "The ions of TeEtX, in the gas", "The ions of TeX2, in the gas", "The ions of TeH₂₋ₙEtₙ, in the gas", "The ions of TeEt₂₋ₙFₙ, in the gas", "The ions of TeEt₂₋ₙClₙ, in the gas"], "method": {"structure": "The lowest form found of the neutral, a singlet, from starts that the learned potential OrbMol-v2 proposed. It was relaxed in ωB97X-D3(BJ), in PySCF.", "cross_section": "The binary-encounter-Bethe (BEB) model of Kim and Rudd (Phys. Rev. A 50, 3954), a formula with no fitted constant, on the binding and kinetic energies of Hartree–Fock orbitals from PySCF 2.15.1. Those are in def2-TZVP. The level with the largest share (94%) of the orbital that ωB97X-D3(BJ)'s ion lacks is moved to ωB97M-V's vertical ionisation energy, as is any that lies above that, and the others keep Hartree–Fock's energies, which are often too deep. The rates depend strongly on those levels, so they're rougher than the peak. It's the total over all the ions that a collision gives, but leaves out excitation followed by autoionisation. Orbitals of like energies are listed together. Atoms beyond Ne have that basis uncontracted, and SBKJC core potentials, after Huo and Kim (Chem. Phys. Lett. 319, 576). Ionisation from those cores is left out.", "on_G₀W₀'s_levels": "The same sum, on ωB97X-D3(BJ)'s orbitals in that basis, with their binding energies from PySCF's G₀W₀ (density-fitted, by analytic continuation), and with no level moved. Each estimates a band of the photoelectron spectrum, without spin–orbit coupling, though beyond about 20 eV a real band often breaks up into satellites. Levels that DFT puts deeper than 40 eV only keep DFT's energies, and are marked so. A level's make-up is Löwdin's, in the free atoms' orbitals.", "dipole_and_polarisability": "ωB97M-V without its VV10 term, in PySCF, with all electrons in x2c-TZVPPall and diffuse functions. The polarisability is the electronic part alone, from the dipole in small static fields."}, "checks_against_measurements": ["On 13 measured peak cross sections of main-group molecules (etchants, CO2 and halides of Si, Ga, Ge and Sn), BEB on Hartree–Fock's levels is off by a mean of 1.54 Å² (20.6%), and it misses the limits that were set beforehand (20% in values, 50% in their differences, and 85% of those with the right sign). Its mean signed error is -9.8%, and its largest is 3.71 Å². Its differences between related molecules are 38% off, and 10 of the 11 that are clearly not zero have the right sign. On those 13, BEB on G₀W₀'s levels is off by 22.7%, and misses the limits too. On 7 more (alcohols, oxides of nitrogen and C2H2), which are too few to judge, the two are off by 12.5% and 20.6%, or 16.1% and 19.5% with a rough value for SiMe4.", "The rates, and the cross sections away from the peak, aren't checked.", "On 240 measured photoelectron bands up to 20 eV, of 50 small closed-shell molecules with no metal (matched in order), G₀W₀ is off by a mean of 0.24 eV (1.6%) and at most 1.0 eV, which passes the limit of 3% that was set beforehand. On 58 measured first bands of closed shells, many with heavy atoms, G₀W₀ is off by a mean of 0.15 eV (1.3%) and at most 0.5 eV, which passes the limit of 3% that was set beforehand. Radicals' aren't checked.", "On 16 measured polarisabilities (of hydrides, halides, three metallocenes and OsO4), ωB97M-V is off by a mean of 0.31 Å³ (3.6%), which passes the limit of 6% that was set beforehand, as do its trends. It had no case like this one, so this counts as unchecked."], "vertical_ionisation_energy_eV": {"ωB97M-V": 7.64, "PBE0-D3(BJ)": 7.56, "r²SCAN-D4": 7.52, "B2GP-PLYP-D3(BJ)": 7.6, "CCSD(T)": 7.68}, "Hartree–Fock_orbitals_[binding_eV,kinetic_eV,electrons]": [[7.7, 13.3, 2, "moved to the ionisation energy"], [10.2, 21.0, 2], [11.2, 25.8, 2], [13.5, 28.3, 2], [13.8, 27.4, 2], [14.4, 30.9, 4], [15.5, 26.1, 4], [16.6, 24.0, 2], [17.1, 22.9, 2], [19.8, 20.3, 2], [22.9, 32.8, 2], [23.7, 27.9, 2], [27.7, 35.1, 2], [28.4, 31.6, 2], [305.7, 436.0, 8]], "BEB_cross_section_Å²": {"8 eV": 0.144, "10 eV": 0.965, "12 eV": 2.06, "15 eV": 3.87, "20 eV": 7.51, "30 eV": 12.5, "50 eV": 16.2, "70 eV": 16.6, "100 eV": 15.7, "200 eV": 11.9, "500 eV": 6.78, "1000 eV": 4.06}, "its_peak": {"eV": 65, "Å²": 16.6}, "BEB_rate_coefficient_for_Maxwellian_electrons_m³_per_s": {"kT = 2 eV": {"value": 1.1e-15, "with_the_methods'_highest_and_lowest_ionisation_energies": [1.1e-15, 1.2e-15]}, "kT = 3 eV": {"value": 6.3e-15, "with_the_methods'_highest_and_lowest_ionisation_energies": [6.2e-15, 6.6e-15]}, "kT = 5 eV": {"value": 3.1e-14, "with_the_methods'_highest_and_lowest_ionisation_energies": [3.1e-14, 3.2e-14]}, "kT = 10 eV": {"value": 1.3e-13, "with_the_methods'_highest_and_lowest_ionisation_energies": [1.3e-13, 1.4e-13]}}, "on_G₀W₀'s_levels": {"G₀W₀_levels_[binding_eV,kinetic_eV,electrons,make-up]": [[7.6, 14.0, 2, "94% Te 5p"], [9.9, 22.3, 2, "48% Te 5p, 31% C 2p"], [10.7, 26.7, 2, "55% C 2p, 25% Te 5p"], [12.9, 28.3, 4, "52% C 2p, 46% H 1s"], [13.4, 31.3, 4, "72% C 2p, 22% H 1s"], [14.5, 26.7, 4, "64% C 2p, 28% H 1s"], [15.4, 24.1, 2, "65% C 2p, 28% H 1s"], [15.9, 23.0, 2, "64% C 2p, 29% H 1s"], [17.8, 23.8, 2, "35% Te 5s, 31% C 2p"], [20.5, 33.6, 2, "39% C 2s, 36% H 1s"], [20.9, 26.6, 2, "29% C 2s, 25% Te 5s"], [24.1, 36.0, 2, "62% C 2s, 28% H 1s"], [24.6, 31.2, 2, "57% C 2s, 26% H 1s"], [279.8, 435.5, 8, "99% C 1s", "DFT's"]], "BEB_cross_section_Å²": {"8 eV": 0.17, "10 eV": 1.0, "12 eV": 2.19, "15 eV": 4.38, "20 eV": 8.56, "30 eV": 14.1, "50 eV": 17.9, "70 eV": 18.2, "100 eV": 17.1, "200 eV": 13.0, "500 eV": 7.34, "1000 eV": 4.38}, "its_peak": {"eV": 63, "Å²": 18.3}, "BEB_rate_coefficient_for_Maxwellian_electrons_m³_per_s": {"kT = 2 eV": 1.2e-15, "kT = 3 eV": 7e-15, "kT = 5 eV": 3.5e-14, "kT = 10 eV": 1.5e-13}, "agreement": "Its first level, at 7.58 eV, is 1% below ωB97M-V's vertical ionisation energy without its spin–orbit shift. Its peak is 10% above that on Hartree–Fock's levels, and its rate at kT = 3 eV is 11% above theirs."}, "in_ωB97M-V": {"dipole_moment_D": 1.45, "mean_polarisability_Å³": 14.0}, "atoms_in_ωB97X-D3(BJ)_Å": "Te 0.000 0.000 0.000; C 0.765 -2.595 1.476; C 0.621 -1.098 1.718; H -0.179 -3.032 1.115; H 1.054 -3.117 2.404; H 1.540 -2.810 0.724; H 1.556 -0.652 2.086; H -0.153 -0.887 2.471; C 3.004 -0.198 -0.659; C 1.643 -0.580 -1.227; H 3.073 0.887 -0.488; H 3.195 -0.699 0.303; H 3.814 -0.491 -1.348; H 1.456 -0.080 -2.189; H 1.566 -1.662 -1.408", "run_times": ["ωB97X-D3(BJ) relaxations of a neutral species, with its vibrations, and its single points in four functionals and with spin–orbit coupling, and its ions at that structure, its Hartree–Fock orbitals and its dipole in small fields, in PySCF (15 atoms): 243 s on 8 vCPUs (AMD EPYC).", "ωB97X-D3(BJ) single points of a neutral and its cation, with the neutral's Hartree–Fock orbitals and G0W0 levels, in PySCF (15 atoms): 61 s on 4 vCPUs (AMD EPYC)."]}